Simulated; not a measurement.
{"formula": "Bi2CoRhO6", "space_group": "P2_1/c", "property": "plasma frequency and Fermi velocity", "method": {"name": "r²SCAN+U (U = 2.3 eV on Co)", "program": "The DFT code and BoltzTraP2 26.3.1", "known_error": "In our tests on 28 metals, its plasma frequencies missed the measured ones by 13% in the median and were mostly too high, most of all in the magnets Fe and FeSn, at 1.7 and 2.6 times the measured."}, "notes": ["BoltzTraP2 interpolated the bands from 649 irreducible k-points. The sums over the Fermi surface are at 300 K, without spin–orbit coupling. The plasma frequency is Drude's, unscreened. All electrons are taken to have one mean free path λ, which isn't calculated. Correlations that make electrons heavier are left out.", "These figures depend on the U, and this method can leave a real Mott insulator metallic.", "These are the figures of the magnetic order that is given, and can change much with that order.", "The remaining notes are on the crystal's structure and ground state.", "The magnetic orders were compared without spin–orbit coupling, which is strong on Rh, and can change which is lowest.", "r²SCAN+U can choose the wrong magnetic order, or give one to a crystal that really has none."], "caution": "Some of these results are doubtful; see the notes after them.", "structure": {"cell": {"a": 5.45, "b": 5.788, "c": 9.409, "beta": 124.4}, "sites": [["Bi", "4e", 0.2434, 0.0628, 0.735], ["Co", "2a", 0, 0, 0], ["Rh", "2d", 0.5, 0, 0.5], ["O", "4e", 0.1486, 0.0415, 0.2547], ["O", "4e", 0.2095, 0.6782, 0.0298], ["O", "4e", 0.37, 0.2168, 0.0632]], "relaxed_in": "r²SCAN+U (U = 2.3 eV on Co)", "starting_structure": "a calculated one from the Open Quantum Materials Database"}, "values": {"plasma_frequency_eV": 1.31, "rms_fermi_velocity_1e5_m_per_s": 1.9, "resistivity_times_mean_free_path_1e-16_ohm_m2": 58.2, "lowest_plasma_frequency_eV": 0.97, "highest_plasma_frequency_eV": 1.57, "resistivity_times_mean_free_path_along_best_axis_1e-16_ohm_m2": 41.7, "resistivity_times_mean_free_path_along_worst_axis_1e-16_ohm_m2": 96.4, "spin_polarisation_of_current_percent": 98}, "ground_state": {"method": "r²SCAN+U", "program": "dft", "energy_above_hull_meV_per_atom": 49, "magnetic_order": "ferrimagnetic"}, "notes_on_the_results": {"notes": ["The plasma frequency is 1.57 eV at 12° from c, 1.31 along b and 0.97 at 12° from the normal to the bc plane, with a root mean square of 1.31.", "The resistivity times λ is 41.7 × 10⁻¹⁶ Ω m² at 12° from c, 58.2 along b and 96.4 at 12° from the normal to the bc plane, with a harmonic mean of 58.2.", "The mean plasma frequency is 1.30 eV for the majority spin and 0.13 eV for the minority spin, which add in squares. In these sums the two spins have 0.21 and 0.02 states per eV and atom, with root-mean-square velocities of 1.96 and 0.71 × 10⁵ m/s. With one relaxation time, the current's spin polarisation is 98%, in favour of the majority spin.", "In this method it has few carriers, whose number rests on a slight overlap of the bands, so these figures are only rough.", "The remaining notes are on the crystal's structure and ground state.", "The crystal comes out as a metal with its U, which suits insulators: a U favours moments, and an order of charges or orbitals that would open a gap can be missed."]}, "run_times": {"this_property": ["r²SCAN+U single point with band energies, 6 runs (20 atoms, 512 k-points, spin-polarised): from 58 s (bands at 90 k-points) to 2.4 min (bands at 320 k-points) on 16 vCPUs (AMD EPYC), summing to 8.6 min.", "BoltzTraP2, band interpolation and Boltzmann transport, 3 runs (20 atoms, 10 bands): from 3 s (90 irreducible k-points) to 4 s (649 irreducible k-points) on 4 vCPUs (AMD EPYC), summing to 11 s.", "Together these used 2.3 vCPU-hours."]}}